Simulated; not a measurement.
{"formula": "Sr3Mg4Sn4", "space_group": "Immm", "property": "electric field gradients and quadrupole couplings", "method": {"name": "r²SCAN", "program": "dft", "known_error": "In our tests on 74 crystals, 83 quadrupole couplings of various elements lay typically 10% from the measured ones, and within 25% four times in five, though small ones can be far off."}, "notes": ["The gradients are for atoms at rest. Vzz is the tensor's principal value of largest size. A coupling is the size of eQVzz/h, for the isotope's tabulated quadrupole moment Q (Stone, IAEA, INDC(NDS)-0833, 2021). A site's number counts its element's sites in the structure's order.", "Spin–orbit coupling is left out, which can move the gradients at and beside Sn. In our tests it moved some heavy elements' by next to nothing, and Bi's in Bi₂Se₃ by over half."], "caution": "Some of these results are doubtful; see the notes after them.", "structure": {"cell": {"a": 4.917, "b": 7.83, "c": 16.22}, "sites": [["Sr", "2a", 0, 0, 0], ["Sr", "4j", 0.5, 0, 0.381], ["Mg", "8l", 0, 0.3023, 0.3284], ["Sn", "4h", 0, 0.1888, 0.5], ["Sn", "4i", 0, 0, 0.2182]], "relaxed_in": "r²SCAN", "starting_structure": "a calculated one from the Alexandria database"}, "values": {"sites": {"Sr1": {"Vzz_1e21_V_per_m2": -3.14, "asymmetry": 0.51, "isotope": "87Sr", "quadrupole_coupling_size_MHz": 23.1, "highest_NQR_line_MHz": 3.78}, "Sr2": {"Vzz_1e21_V_per_m2": 3.15, "asymmetry": 0.69, "isotope": "87Sr", "quadrupole_coupling_size_MHz": 23.3, "highest_NQR_line_MHz": 3.72}, "Mg": {"Vzz_1e21_V_per_m2": -0.46, "asymmetry": 0.68, "Vzz_axis": "at 20° to its shortest bond (to Sn)", "isotope": "25Mg", "quadrupole_coupling_size_MHz": 2.22, "highest_NQR_line_MHz": 0.62}, "Sn1": {"Vzz_1e21_V_per_m2": 21.3, "asymmetry": 0.58}, "Sn2": {"Vzz_1e21_V_per_m2": -6.92, "asymmetry": 0.03}}}, "ground_state": {"method": "r²SCAN", "program": "dft", "energy_above_hull_meV_per_atom": 0, "magnetic_order": "none"}, "notes_on_the_results": {"notes": ["At Sr1, Sr2, Sn1 and Sn2, a coarser mesh of k-points may change the gradient by up to a quarter, or by 0.04 × 10²¹ V/m² where it is small."]}, "run_times": {"this_property": ["r²SCAN single point with electric field gradients, 2 runs (11 atoms): 10 s (320 k-points) and 14 s (648 k-points) on 16 vCPUs (AMD EPYC)."]}}